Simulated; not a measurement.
{"formula": "Sr3GaN3", "space_group": "P6_3/m", "property": "Seebeck coefficient against doping and temperature", "of": {"carriers": "electrons"}, "method": {"name": "Boltzmann equation at a constant relaxation time, on r²SCAN's bands with spin–orbit coupling", "program": "The DFT code and BoltzTraP2 26.3.1", "known_error": "In our tests on 18 doped crystals with gaps under 1 eV in r²SCAN, it missed 76 measured coefficients by 24 μV/K in the median, and nine in ten by under 100."}, "notes": ["BoltzTraP2 interpolated the bands from 82 k-points that symmetry leaves distinct, and misses further points near the edges by about 2 meV.", "Each mass is that of one parabolic band with as many electrons and the same conductivity or Seebeck coefficient. Those are of the electrons alone, and count the undoped crystal's own among them.", "The values without an axis are for grains of all orientations side by side.", "While one sign of carrier conducts, the coefficient depends on how the relaxation time changes with energy, and not on its length. The second set of values has scattering in proportion to the density of states, which in doped crystals missed measurements by more, nearly always falling short, and sometimes had the wrong sign.", "The highest power factor is sought among the dopings of 10¹⁷ to 10²¹ per cm³ that give the coefficient the carriers' own sign, and leave the Fermi level within 0.5 eV of the gap.", "Doping only moves the Fermi level in the static crystal's bands, which is crude at 10²¹ per cm³. Phonon drag and polarons are left out, and whether the crystal can be so doped or so heated isn't calculated."], "caution": "Some of these results are doubtful; see the notes after them.", "values": {"net_doping_per_cm3": [1e+18, 1e+19, 1e+20, 1e+21], "seebeck_coefficient_microvolt_per_K": {"300 K": [-314, -137, -38, null], "600 K": [-406, -216, -75, null], "900 K": [-414, -268, -108, null]}, "seebeck_coefficient_with_scattering_by_density_of_states_microvolt_per_K": {"300 K": [-263, -96, -16, null], "600 K": [-351, -165, -35, null], "900 K": [-382, -211, -57, null]}, "seebeck_coefficient_by_axis_microvolt_per_K": {"a": {"300 K": [-314, -137, -38, null], "600 K": [-406, -216, -74, null], "900 K": [-436, -268, -107, null]}, "c": {"300 K": [-316, -139, -39, null], "600 K": [-408, -218, -76, null], "900 K": [-330, -269, -110, null]}}, "conductivity_over_relaxation_time_1e18_per_ohm_m_s": {"300 K": [0.11, 1.1, 9.0, null], "600 K": [0.11, 1.0, 8.8, null], "900 K": [0.13, 0.98, 8.5, null]}, "conductivity_over_relaxation_time_by_axis_1e18_per_ohm_m_s": {"a": {"300 K": [0.14, 1.3, 11, null], "600 K": [0.13, 1.3, 11, null], "900 K": [0.15, 1.2, 10, null]}, "c": {"300 K": [0.066, 0.64, 5.4, null], "600 K": [0.062, 0.61, 5.3, null], "900 K": [0.082, 0.58, 5.1, null]}}, "undoped_seebeck_coefficient_microvolt_per_K": {"600 K": -571, "900 K": -392}, "undoped_seebeck_coefficient_with_scattering_by_density_of_states_microvolt_per_K": {"600 K": -696, "900 K": -445}, "undoped_seebeck_coefficient_by_axis_microvolt_per_K": {"a": {"600 K": -732, "900 K": -487}, "c": {"600 K": -120, "900 K": -110}}, "undoped_conductivity_over_relaxation_time_1e18_per_ohm_m_s": {"600 K": 0.0021, "900 K": 0.066}, "undoped_conductivity_over_relaxation_time_by_axis_1e18_per_ohm_m_s": {"a": {"600 K": 0.0023, "900 K": 0.074}, "c": {"600 K": 0.0016, "900 K": 0.05}}, "undoped_carriers_of_each_sign_per_cm3": {"600 K": 1.7e+16, "900 K": 6.1e+17}, "fermi_level_above_the_conduction_band_bottom_eV": {"300 K": [-0.03, 0.06, 0.28, null], "600 K": [-0.11, 0.02, 0.27, null], "900 K": [-0.2, -0.03, 0.25, null]}, "conductivity_mass_in_electron_masses": {"300 K": [0.25, 0.25, 0.31, null], "600 K": [0.26, 0.27, 0.32, null], "900 K": [0.28, 0.29, 0.33, null]}, "seebeck_mass_in_electron_masses": {"300 K": [0.25, 0.25, 0.27, null], "600 K": [0.25, 0.26, 0.28, null], "900 K": [0.26, 0.26, 0.28, null]}, "highest_power_factor_over_relaxation_time_1e10_W_per_m_K2_s": {"300 K": 2.1, "600 K": 5.7, "900 K": 10}, "doping_at_that_power_factor_per_cm3": {"300 K": 1e+19, "600 K": 3e+19, "900 K": 6e+19}, "seebeck_coefficient_at_that_power_factor_microvolt_per_K": {"300 K": -132, "600 K": -137, "900 K": -139}, "gap_of_these_bands_eV": 0.89}, "structure": {"cell": {"a": 7.57, "c": 5.408}, "sites": [["Sr", "6h", 0.358, 0.0719, 0.25], ["Ga", "2c", "1/3", "2/3", 0.25], ["N", "6h", 0.0956, 0.693, 0.25]], "relaxed_in": "r²SCAN", "starting_structure": "a measured one from the Crystallography Open Database"}, "ground_state": {"method": "r²SCAN", "program": "dft", "energy_above_hull_meV_per_atom": 0, "magnetic_order": "none"}, "notes_on_the_results": {"notes": ["The undoped crystal's own electrons and holes change the coefficient by 10 μV/K or more up to 10¹⁸ per cm³ at 900 K, and the second set's often at heavier doping and lower temperature too. Those values hang on the gap, and on giving electrons and holes the same relaxation time. r²SCAN usually makes a gap too narrow. HSE06 gives these bands a gap of 1.43 eV.", "The bands have a gap of 0.89 eV, against a gap of 0.89 eV without spin–orbit coupling.", "Within 0.3 eV of their bottom, the conduction bands have minima at Γ (one valley).", "The undoped values hang on the gap, and the coefficient above all on the assumption that electrons and holes have the same relaxation time. At 600 K they hold only for a perfect crystal, since a real one's defects can outnumber so few carriers. At 600 K the coefficient can be tens of μV/K off, since the sums count no state over 18 kT from the Fermi level. At 300 K the gap is too wide for the sums to give them.", "A null Seebeck coefficient at one doping is where the Fermi level would lie over 0.5 eV beyond the gap, which wasn't calculated.", "The remaining notes are on the crystal's structure and ground state.", "At its size, the gap in r²SCAN is typically 20 to 40% too narrow, by our tests, and can be under half the real one."]}, "run_times": {"this_property": ["r²SCAN+SOC single point with band energies, 3 runs (14 atoms, 96 k-points): from 16 s (bands at 20 k-points) to 29 s (bands at 79 k-points) on 16 vCPUs (AMD EPYC), summing to 61 s.", "BoltzTraP2, band interpolation and Boltzmann transport (14 atoms, 12 bands, 82 irreducible k-points): 4 s on 4 vCPUs (Intel Xeon).", "BoltzTraP2, band interpolation and search for valleys (14 atoms, 12 bands, 82 irreducible k-points): 2 s on 4 vCPUs (Intel Xeon).", "Together these used 17 vCPU-minutes."]}}